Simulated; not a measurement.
{"material": "amorphous SiO₂/largely crystalline HfO₂ with an oxide layer of 75% Ga and 25% W", "family": "dipole layers between amorphous silica and largely crystalline hafnia", "design": {"dopant": "W", "codopant": "Ga", "share": 75}, "added_cations_1e14_per_cm2": {"Ga": 5.44, "W": 1.81}, "method": "Learned potentials made this structure. NEP89 quenched the two films, and PET-MAD relaxed them, and then, with every mass set to 25 u, melted the middle of the stack at 5000 K, held it at 3200 K for 4.5 ps, cooled it to 1400 K in 9 ps and then to 100 K, and relaxed it. r²SCAN at 500 eV (PAW, Γ point, dipole correction) then relaxed it for up to 12 steps, towards 0.12 eV/Å. Atoms tagged 0 stayed where the potentials put them, and those tagged 2 moved as one body. The undoped stacks' and crystalline oxides' values were calculated beforehand in the DFT code, with the same PAW files. A threshold shift is the vacuum step of a blank, which is the same stack with a layer of HfO₂, less this stack's.", "check_against_measurements": "This method missed its check: for six elements, differences between mean shifts were 0.32 V off, where 0.25 was allowed and predicting no change gives 0.44. That supports a large change's direction, and not its size. The other quantities are unchecked. No measured shift was compared for Ga. No measured shift was compared for W.", "limits": "There is no silicon channel, gate metal or fixed charge, and the layer was put at the interface by hand. The potentials have no explicit long-range electrostatics. PET-MAD's energies favour large dipoles more than r²SCAN's do, so it probably exaggerates differences between layers. The slab's free faces can set its gap. The melt's height is fixed by an assumed volume for each oxide, which the added thickness mostly repeats.", "note": "This is one small glass. Its step scatters from glass to glass by 0.6 to 1.2 V, depending on the layer, so only the mean of many is a prediction. A state's shares are as the DFT code divides it among the atoms, and another division would give other shares.", "zero_of_the_shifts": "The blank only adds HfO₂ to HfO₂, which should shift nothing, yet its vacuum step lies 0.26 ± 0.05 V from that of the stack with no layer, for an unknown cause. So the zero of these shifts is unsure by about that much, and those from the blank were mostly more negative than the measured ones.", "threshold_shift_of_all_cells_V": {"mean": 0.185, "standard_error": 0.071, "cells": 127, "mean_from_the_stack_with_no_layer": 0.453}, "r2SCAN": {"vacuum_step_hafnia_less_silica_eV": -1.152, "slab_gap_eV": 3.284, "highest_filled_state_shares": {"Si": 0.0, "O": 0.96, "Hf": 0.04, "Ga": 0.0, "W": 0.0}, "lowest_empty_state_shares": {"Si": 0.02, "O": 0.37, "Hf": 0.02, "Ga": 0.01, "W": 0.58}, "threshold_shift_V": -0.681, "largest_force_left_eV_per_angstrom": 0.125, "dopants": {"Ga": {"effective_coordination_number": 4.04, "oxygen_bond_angstrom": 1.868, "share_of_its_oxygens_on_Si": 0.33, "share_of_its_oxygens_on_Hf": 0.52}, "W": {"effective_coordination_number": 4.84, "oxygen_bond_angstrom": 1.861, "share_of_its_oxygens_on_Si": 0.45, "share_of_its_oxygens_on_Hf": 0.36}}, "Si_O_Si_bridges": 42, "oxygens_on_one_Si": 12, "O_O_bonds": 0}, "structure_from_the_learned_potentials": {"cell_angstrom": [10.5, 10.5, 29.0], "elements": "Si O O O O Si O Si O O O O O O O O Si O O O O Si Si O Si Si Si Si O O O O O O O O O Si O O O Si Si O O O Si O Si Si Si Si O O Si O O O O O O O Si Si O O Si Si O Si O O Hf O O O Hf O O Hf O Hf Hf Hf O O O Hf Hf Hf O O O O O O O O O O O Hf O Hf Hf O O O Hf Hf O Hf O Hf O O O O O Hf Hf O O O O O Hf O O O O Hf Hf O Hf O O O O O O O Hf Hf Ga O O O Ga W O O O Ga O Ga O O O O O O W O Ga O Ga", "tags": "11111001100110100000000001110111011111111100100110011011011010110000000121211111112121121212121212212222112111111121222221222111221221112222122211111111111111111111111", "positions_angstrom": [[1.152, 9.246, 10.989], [7.186, 5.195, 11.838], [7.865, 9.779, 12.88], [4.51, 10.03, 12.911], [4.15, 0.158, 10.313], [8.188, 0.898, 6.747], [1.486, 5.811, 5.098], [4.636, 0.702, 11.751], [3.094, 6.806, 16.597], [5.612, 6.841, 7.094], [10.018, 4.666, 8.357], [8.555, 3.514, 10.27], [0.964, 6.044, 12.301], [2.063, 1.444, 7.718], [8.602, 9.014, 10.432], [3.98, 1.221, 5.769], [5.26, 0.381, 6.34], [0.76, 6.857, 7.413], [5.217, 0.581, 7.94], [10.128, 4.132, 5.851], [8.543, 2.496, 7.073], [6.962, 6.324, 7.893], [1.515, 7.2, 6.007], [6.756, 0.891, 5.935], [4.861, 9.972, 9.049], [3.098, 9.295, 13.252], [9.652, 2.412, 10.783], [7.559, 0.892, 12.572], [9.312, 0.175, 5.772], [3.706, 1.981, 12.079], [9.366, 5.972, 10.595], [3.137, 8.007, 14.221], [3.102, 7.544, 6.221], [10.483, 9.804, 11.98], [7.466, 1.543, 14.022], [4.485, 2.383, 14.549], [6.238, 9.384, 9.643], [0.602, 3.313, 13.509], [1.582, 10.294, 9.855], [10.445, 1.704, 9.494], [6.934, 5.51, 9.327], [4.014, 7.37, 15.432], [1.259, 4.335, 5.811], [4.125, 8.691, 8.356], [1.415, 5.573, 9.758], [7.865, 5.227, 7.027], [2.407, 1.551, 6.088], [9.257, 7.639, 12.79], [0.442, 6.347, 10.814], [0.943, 5.465, 8.234], [9.067, 4.085, 7.106], [7.723, 9.147, 9.081], [4.614, 4.374, 12.835], [0.387, 9.993, 7.637], [9.054, 9.002, 11.994], [6.994, 7.073, 13.904], [1.448, 0.438, 5.392], [8.754, 1.326, 11.585], [6.192, 1.113, 11.741], [7.754, 7.709, 8.326], [0.087, 3.118, 11.956], [8.077, 10.421, 8.092], [8.045, 5.054, 10.446], [3.736, 3.087, 13.285], [0.643, 8.482, 5.454], [5.111, 9.277, 6.015], [0.287, 9.986, 6.014], [4.492, 8.036, 6.899], [2.027, 2.975, 5.354], [0.948, 0.635, 8.638], [1.867, 4.512, 7.314], [2.439, 8.87, 11.867], [8.45, 9.684, 22.364], [6.432, 7.77, 18.542], [4.569, 9.678, 23.85], [5.94, 0.313, 17.734], [9.973, 0.881, 19.766], [7.889, 9.178, 16.08], [8.66, 2.672, 20.246], [2.156, 6.1, 18.219], [2.693, 10.142, 16.337], [4.932, 8.082, 19.749], [0.615, 0.923, 23.461], [2.118, 9.71, 18.716], [7.335, 0.936, 22.08], [9.237, 8.342, 18.066], [0.363, 1.896, 14.315], [5.866, 0.93, 23.474], [6.48, 5.141, 16.387], [3.207, 6.168, 22.37], [3.917, 8.718, 18.158], [1.76, 9.67, 23.888], [8.808, 6.218, 20.237], [4.569, 6.172, 23.851], [5.934, 4.883, 18.32], [1.761, 6.168, 23.888], [0.054, 10.058, 15.856], [7.014, 6.184, 23.902], [1.764, 2.669, 23.887], [5.118, 8.671, 15.662], [4.619, 4.428, 21.886], [0.617, 7.921, 23.465], [4.615, 0.926, 21.889], [0.616, 4.421, 23.464], [2.129, 2.488, 18.4], [3.472, 0.928, 18.334], [4.572, 2.68, 23.843], [5.937, 2.587, 19.655], [7.51, 2.614, 18.363], [10.186, 7.816, 19.795], [0.834, 6.012, 19.855], [4.861, 0.882, 19.803], [6.062, 9.784, 20.079], [9.885, 4.508, 19.711], [9.862, 0.935, 21.877], [3.429, 2.618, 20.217], [9.866, 7.929, 21.881], [4.619, 7.92, 21.892], [9.819, 9.684, 23.835], [5.866, 4.43, 23.476], [8.452, 6.184, 22.369], [3.766, 6.249, 19.936], [7.337, 7.932, 22.084], [7.015, 2.682, 23.896], [7.012, 9.682, 23.893], [8.681, 9.634, 20.203], [4.633, 4.312, 19.674], [3.444, 9.708, 20.317], [2.088, 0.921, 22.073], [9.82, 6.179, 23.843], [8.826, 4.03, 18.06], [8.45, 2.685, 22.365], [3.205, 9.672, 22.371], [1.266, 7.946, 18.308], [7.475, 9.466, 18.473], [5.003, 6.112, 15.106], [9.864, 4.432, 21.88], [2.093, 7.919, 22.08], [7.337, 4.437, 22.085], [2.089, 4.42, 22.074], [0.649, 2.829, 19.68], [9.823, 2.68, 23.837], [5.868, 7.928, 23.478], [3.205, 2.672, 22.366], [10.356, 6.47, 13.648], [0.695, 9.636, 20.166], [1.864, 2.154, 16.365], [8.525, 0.892, 18.289], [6.278, 2.643, 14.779], [5.92, 5.757, 13.073], [4.929, 6.904, 12.279], [0.876, 0.762, 18.28], [2.205, 3.554, 13.562], [9.591, 8.46, 16.269], [0.677, 4.954, 17.454], [9.9, 5.276, 16.21], [6.683, 4.412, 14.449], [0.597, 7.888, 10.341], [8.213, 5.932, 16.323], [10.309, 4.576, 14.346], [6.654, 3.045, 16.56], [2.167, 0.009, 13.879], [1.369, 0.674, 15.417], [3.174, 4.256, 18.256], [4.492, 10.013, 16.934], [10.426, 7.037, 15.413], [6.835, 8.597, 14.784]]}, "structure_after_r2SCAN": {"cell_angstrom": [10.5, 10.5, 29.0], "elements": "Si O O O O Si O Si O O O O O O O O Si O O O O Si Si O Si Si Si Si O O O O O O O O O Si O O O Si Si O O O Si O Si Si Si Si O O Si O O O O O O O Si Si O O Si Si O Si O O Hf O O O Hf O O Hf O Hf Hf Hf O O O Hf Hf Hf O O O O O O O O O O O Hf O Hf Hf O O O Hf Hf O Hf O Hf O O O O O Hf Hf O O O O O Hf O O O O Hf Hf O Hf O O O O O O O Hf Hf Ga O O O Ga W O O O Ga O Ga O O O O O O W O Ga O Ga", "tags": "11111001100110100000000001110111011111111100100110011011011010110000000121211111112121121212121212212222112111111121222221222111221221112222122211111111111111111111111", "positions_angstrom": [[1.154, 9.262, 10.964], [7.172, 5.145, 11.77], [7.846, 9.827, 12.827], [4.508, 10.171, 12.845], [4.136, 0.203, 10.269], [8.188, 0.898, 6.747], [1.486, 5.811, 5.098], [4.64, 0.813, 11.668], [3.369, 6.963, 16.466], [5.612, 6.841, 7.094], [10.018, 4.666, 8.357], [8.557, 3.51, 10.202], [0.994, 6.047, 12.267], [2.063, 1.444, 7.718], [8.597, 9.002, 10.431], [3.98, 1.221, 5.769], [5.26, 0.381, 6.34], [0.76, 6.857, 7.413], [5.217, 0.581, 7.94], [10.128, 4.132, 5.851], [8.543, 2.496, 7.073], [6.962, 6.324, 7.893], [1.515, 7.2, 6.007], [6.756, 0.891, 5.935], [4.861, 9.972, 9.049], [3.087, 9.456, 13.182], [9.656, 2.421, 10.724], [7.552, 0.958, 12.484], [9.312, 0.175, 5.772], [3.748, 2.12, 11.946], [9.368, 5.976, 10.607], [3.172, 8.155, 14.12], [3.102, 7.544, 6.221], [10.486, 9.858, 11.931], [7.449, 1.597, 13.93], [4.54, 2.486, 14.414], [6.237, 9.388, 9.648], [0.584, 3.291, 13.451], [1.596, 10.298, 9.832], [10.444, 1.708, 9.451], [6.938, 5.509, 9.308], [4.172, 7.573, 15.244], [1.259, 4.335, 5.811], [4.125, 8.691, 8.356], [1.426, 5.584, 9.747], [7.865, 5.227, 7.027], [2.407, 1.551, 6.088], [9.342, 7.741, 12.89], [0.451, 6.352, 10.798], [0.943, 5.465, 8.234], [9.067, 4.085, 7.106], [7.718, 9.146, 9.079], [4.535, 4.522, 12.756], [0.387, 9.993, 7.637], [9.088, 9.022, 11.975], [6.941, 7.262, 13.54], [1.448, 0.438, 5.392], [8.762, 1.32, 11.505], [6.21, 1.174, 11.624], [7.754, 7.709, 8.326], [0.081, 3.119, 11.892], [8.077, 10.421, 8.092], [8.054, 5.045, 10.414], [3.732, 3.187, 13.188], [0.643, 8.482, 5.454], [5.111, 9.277, 6.015], [0.287, 9.986, 6.014], [4.492, 8.036, 6.899], [2.027, 2.975, 5.354], [0.948, 0.635, 8.638], [1.867, 4.512, 7.314], [2.451, 8.927, 11.825], [8.685, 9.841, 22.0], [6.637, 7.893, 18.194], [4.804, 9.834, 23.486], [6.171, 0.508, 17.385], [10.211, 1.031, 19.374], [8.028, 9.189, 15.823], [8.881, 2.882, 19.853], [2.4, 6.216, 18.026], [2.863, 10.257, 16.086], [5.15, 8.237, 19.388], [0.85, 1.08, 23.097], [2.345, 9.868, 18.315], [7.57, 1.092, 21.717], [9.424, 8.419, 17.798], [0.289, 1.902, 14.28], [6.102, 1.087, 23.111], [6.609, 5.368, 16.142], [3.442, 6.325, 22.006], [4.183, 8.95, 17.817], [1.995, 9.827, 23.525], [9.064, 6.33, 19.849], [4.804, 6.329, 23.488], [6.248, 5.066, 18.112], [1.997, 6.324, 23.525], [0.182, 9.968, 15.629], [7.25, 6.341, 23.539], [2.0, 2.826, 23.524], [5.287, 8.865, 15.353], [4.854, 4.585, 21.523], [0.853, 8.078, 23.102], [4.851, 1.082, 21.525], [0.852, 4.577, 23.101], [2.359, 2.696, 18.019], [3.68, 1.128, 17.969], [4.808, 2.837, 23.48], [6.166, 2.709, 19.334], [7.718, 2.73, 18.033], [10.435, 7.972, 19.475], [1.098, 6.171, 19.648], [5.063, 1.024, 19.449], [6.283, 9.929, 19.71], [10.167, 4.651, 19.342], [10.097, 1.092, 21.513], [3.661, 2.766, 19.872], [10.102, 8.086, 21.518], [4.855, 8.077, 21.528], [10.055, 9.841, 23.471], [6.101, 4.587, 23.113], [8.688, 6.341, 22.006], [3.975, 6.394, 19.613], [7.573, 8.089, 21.72], [7.25, 2.838, 23.533], [7.247, 9.838, 23.53], [8.909, 9.788, 19.852], [4.898, 4.438, 19.359], [3.649, 9.88, 19.955], [2.324, 1.077, 21.709], [10.056, 6.335, 23.479], [9.126, 4.096, 17.586], [8.686, 2.842, 22.002], [3.44, 9.828, 22.008], [1.521, 8.07, 18.051], [7.688, 9.592, 18.118], [5.087, 6.287, 14.839], [10.099, 4.589, 21.517], [2.328, 8.076, 21.716], [7.572, 4.594, 21.722], [2.324, 4.577, 21.711], [0.879, 2.881, 19.348], [10.058, 2.837, 23.473], [6.103, 8.084, 23.115], [3.44, 2.829, 22.003], [10.414, 6.436, 13.628], [0.923, 9.873, 19.765], [2.084, 2.352, 16.032], [8.738, 1.027, 17.938], [6.32, 2.822, 14.606], [5.866, 5.897, 12.86], [4.959, 6.93, 11.846], [1.048, 0.894, 17.725], [2.179, 3.546, 13.472], [9.7, 8.39, 15.992], [0.894, 4.992, 17.379], [9.956, 5.183, 16.167], [6.756, 4.56, 14.256], [0.585, 7.899, 10.34], [8.354, 6.116, 16.039], [10.303, 4.537, 14.278], [6.735, 3.258, 16.358], [2.149, 0.182, 13.749], [1.402, 0.762, 15.364], [3.474, 4.399, 17.908], [4.705, 10.26, 16.58], [10.674, 6.963, 15.357], [6.995, 8.806, 14.421]]}, "run_times": ["melt and quench of 2 cells with the learned potential PET-MAD, 64 runs (167 atoms): 2,090 to 6,713 s each on 4 vCPUs (AMD EPYC, Intel Xeon).", "r²SCAN relaxation, 127 runs (167 atoms): 114 to 1,337 s each on 16 vCPUs (AMD EPYC, Intel Xeon).", "HSE06 single point, 4 runs (167 atoms): 432 to 1,443 s each on 16 vCPUs (AMD EPYC, Intel Xeon)."]}